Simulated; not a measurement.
{"formula": "VNi6Rh", "space_group": "Amm2", "property": "magnetic ground state among collinear orders", "method": {"name": "r²SCAN", "program": "dft", "known_error": "On metals of V to Ni other than oxides and halides in our tests, it told rightly whether a magnet has a net moment or is an antiferromagnet in 82 of 96, made strong magnets' net moments 14% too large on average, and gave moments to 13 of 22 that have no magnetic order. Its competing phases and elements may have used any of our builds. Put on one zero, their energies agreed within 0.13 meV per atom in nine of ten, but about one magnetic run in fifty ended in another state."}, "notes": ["The moments are spins alone, and a site's is that within a sphere whose radius is about 0.4 of its atom's shortest bond.", "A label such as Ni1 counts that element's sites, in the structure's order.", "Moments that are too large can reverse the polarisation's sign, as they do in iron.", "In our tests r²SCAN made most magnetic metals' net moments too large, a few by over half. A weak moment can be several times too large, and even a large one may not be real."], "caution": "Some of these results are doubtful; see the notes after them.", "structure": {"cell": {"a": 4.082, "b": 4.988, "c": 8.808}, "sites": [["V", "2a", 0, 0, 0], ["Ni", "2b", 0.5, 0, 0.1623], ["Ni", "2b", 0.5, 0, 0.6667], ["Ni", "4d", 0, 0.2485, 0.7505], ["Ni", "4e", 0.5, 0.2485, 0.9094], ["Rh", "2a", 0, 0, 0.5017]], "relaxed_in": "r²SCAN", "starting_structure": "a calculated one from the Alexandria database"}, "values": {"magnetic_order": "ferrimagnetic", "kind_of_order_is_decided_in_this_method": true, "net_moment_μB_per_formula_unit": 2.31, "magnetisation_T": 0.3, "site_moments_μB": {"V": -0.75, "Ni1": 0.34, "Ni2": 0.79, "Ni3": 0.45, "Ni4": 0.49, "Rh": 0.42}, "spin_polarisation_at_fermi_level_percent": -71, "list_of_orders": [{"order": "the ground state's order (spins opposed in none of the Ni2–Ni4 pairs at 2.47 Å, none of the Ni3–Ni4 pairs at 2.48 Å, all of the Ni1–V pairs at 2.49 Å, none of the Ni1–Ni4 pairs at 2.55 Å and none of the Ni2–Ni2 pairs at 4.08 Å)", "energy_meV_per_magnetic_atom": 0}, {"order": "spins opposed in none of the Ni2–Ni4 pairs at 2.47 Å, half of the Ni3–Ni4 pairs at 2.48 Å, half of the Ni1–V pairs at 2.49 Å, none of the Ni1–Ni4 pairs at 2.55 Å and all of the Ni2–Ni2 pairs at 4.08 Å (0.2 μB on V, 0.3 to 0.8 μB on Ni and 0.1 μB on Rh)", "energy_meV_per_magnetic_atom": 14.7}, {"order": "spins opposed in none of the Ni2–Ni4 pairs at 2.47 Å, none of the Ni3–Ni4 pairs at 2.48 Å, all of the Ni1–Ni4 pairs at 2.55 Å and none of the Ni2–Ni2 pairs at 4.08 Å (no moment on V and no moment on Rh)", "energy_meV_per_magnetic_atom": 15.0}, {"order": "spins opposed in all of the Ni2–Ni4 pairs at 2.47 Å and none of the Ni2–Ni2 pairs at 4.08 Å (0.2 μB on V, 0.3 μB on only half of the Ni and 0.2 μB on Rh)", "energy_meV_per_magnetic_atom": 21}]}, "ground_state": {"method": "r²SCAN", "program": "dft", "energy_above_hull_meV_per_atom": 83}, "notes_on_the_results": {"notes": ["By their coarse meshes of k-points, the list's energies can be several meV off.", "The polarisation is averaged over about 0.1 eV, and is negative since it favours the minority spin.", "Spins are parallel out to 2.48 Å, and opposed in all of the Rh–V pairs at 2.49 Å and in none of the Ni2–Ni3 pairs at 2.50 Å. That leaves out the Ni atoms with smaller moments.", "This is the lowest state found from 49 collinear starts. The list's distances and energies, per magnetic atom, are from rougher runs with fewer k-points, on the structure relaxed from parallel spins. Some spins of a parallel start turned over by themselves, so there is no relaxed parallel state to compare with. The list leaves out further states, from +19.4 up. The atoms that count as magnetic here are all of the V, 5/6 of the Ni and all of the Rh."]}}